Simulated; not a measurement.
{"formula": "RbNa4I5", "space_group": "C2/m", "property": "electric field gradients and quadrupole couplings", "method": {"name": "r²SCAN+rVV10", "program": "dft", "known_error": "In our tests on 74 crystals, 83 quadrupole couplings of various elements lay typically 10% from the measured ones, and within 25% four times in five, though small ones can be far off."}, "notes": ["The gradients are for atoms at rest. Vzz is the tensor's principal value of largest size. A coupling is the size of eQVzz/h, for the isotope's tabulated quadrupole moment Q (Stone, IAEA, INDC(NDS)-0833, 2021). A site's number counts its element's sites in the structure's order.", "Spin–orbit coupling is left out, which can move the gradients at and beside I. In our tests it moved some heavy elements' by next to nothing, and Bi's in Bi₂Se₃ by over half.", "The remaining notes are on the crystal's structure and ground state.", "The gap of a halide in r²SCAN+rVV10 is typically 25 to 35% too narrow, by our tests.", "With spin–orbit coupling a gap in r²SCAN+rVV10 is usually too narrow, so it needn't be nearer the real one than the gap without."], "structure": {"cell": {"a": 15.452, "b": 4.623, "c": 11.526, "beta": 119.58}, "sites": [["Rb", "2a", 0, 0, 0], ["Na", "4i", 0.2024, 0, 0.7887], ["Na", "4i", 0.4059, 0, 0.6009], ["I", "2c", 0, 0, 0.5], ["I", "4i", 0.2074, 0, 0.3191], ["I", "4i", 0.3874, 0, 0.1154]], "relaxed_in": "r²SCAN+rVV10", "starting_structure": "a calculated one from the Alexandria database"}, "values": {"sites": {"Rb": {"Vzz_1e21_V_per_m2": 1.75, "asymmetry": 0.5, "isotope": "87Rb", "quadrupole_coupling_size_MHz": 5.64, "highest_NQR_line_MHz": 2.93}, "Na1": {"Vzz_1e21_V_per_m2": 0.32, "asymmetry": 0.23, "isotope": "23Na", "quadrupole_coupling_size_MHz": 0.793, "highest_NQR_line_MHz": 0.4}, "Na2": {"Vzz_1e21_V_per_m2": -0.165, "asymmetry": 0.37, "isotope": "23Na", "quadrupole_coupling_size_MHz": 0.416, "highest_NQR_line_MHz": 0.213}, "I1": {"Vzz_1e21_V_per_m2": -0.94, "asymmetry": 0.33, "Vzz_axis": "at 78° to its shortest bond (to Na)", "isotope": "127I", "quadrupole_coupling_size_MHz": 15.7, "highest_NQR_line_MHz": 4.61}, "I2": {"Vzz_1e21_V_per_m2": -3.98, "asymmetry": 0.61, "Vzz_axis": "towards a neighbouring Rb", "isotope": "127I", "quadrupole_coupling_size_MHz": 66.3, "highest_NQR_line_MHz": 18.7}, "I3": {"Vzz_1e21_V_per_m2": 3.75, "asymmetry": 0.66, "Vzz_axis": "towards a neighbouring Na", "isotope": "127I", "quadrupole_coupling_size_MHz": 62.4, "highest_NQR_line_MHz": 17.5}}}, "ground_state": {"method": "r²SCAN+rVV10", "program": "dft", "energy_above_hull_meV_per_atom": 20, "magnetic_order": "none"}, "notes_on_the_results": {"notes": ["By Löwdin's projections, I1's p orbital along the axis of Vzz holds 1.91 electrons, and the two across it 1.90 each on average; I2's p orbital along the axis of Vzz holds 1.91 electrons, and the two across it 1.90 each on average; I3's p orbital along the axis of Vzz holds 1.90 electrons, and the two across it 1.91 each on average. These counts move charge from anions to cations, so they compare only between sites with like neighbours, and to about 0.03 electron. In our tests an imbalance of under 0.2 electron followed the gradient poorly."]}, "run_times": {"this_property": ["r²SCAN+rVV10 single point with electric field gradients (10 atoms, 108 k-points): 9 s on 16 vCPUs (Intel Xeon).", "r²SCAN+rVV10 single point (10 atoms, 108 k-points): 11 s on 16 vCPUs (Intel Xeon).", "Together these used 5.3 vCPU-minutes."]}}